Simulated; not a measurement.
{"formula": "Ti3Cu4", "space_group": "I4/mmm", "property": "surface energy and work function", "of": {"face": "(0 0 1)", "terminations": ["Cu, with Ti at 1.40 Å beneath it as cut", "Cu, with Ti at 1.44 Å beneath it as cut"]}, "method": {"name": "r²SCAN on a slab", "program": "dft", "known_error": "In our r²SCAN tests on four faces of Fe and Ni, work functions were 0.25 to 1.0 eV too low, and Fe's mean surface energy matched measurement; other magnets' are untested."}, "notes": ["The slab was started in the crystal's magnetic order, and no other was tried at the face.", "The surface stress is rough: in our test on one face of a metal, it went from 0.8 to 1.9 N/m with the mesh and the thickness.", "The moments are sizes, for each element's outermost atoms, however deep those lie. Each is within a sphere whose radius is about 0.4 of its atom's shortest bond, so a change in that bond at the face changes the value by that alone.", "The slab's two sides differ, so its energy and stress are their means, and any pair of numbers is in the order of the terminations.", "The slab is bare and stoichiometric. A learned potential (PET-OMat) chose its cut and starting positions, from which r²SCAN relaxed it, with its middle held. A reconstruction may have been missed, and no other thickness was tried.", "The remaining notes are on the crystal's structure and ground state.", "r²SCAN can give a metal moments that are too large, or that the real one lacks, and can choose the wrong order."], "caution": "The crystal's structure or ground state is in some doubt; see the notes after the results.", "values": {"mean_surface_energy_J_per_m2": 2.18, "work_function_eV": [4.67, 4.55], "mean_tensile_surface_stress_averaged_over_directions_N_per_m": 3.3, "outer_atoms_move_out_from_slab_middle_A": [{"Cu": 0.04}, {"Cu": 0.02}], "moment_within_spheres_of_topmost_atoms_μB": [{"Ti": 0.46}, {"Ti": 0.01}], "their_moment_within_spheres_in_the_crystal_μB": [{"Ti": 0.38}, {"Ti": 0.01}]}, "structure": {"cell": {"a": 3.113, "c": 19.793}, "sites": [["Ti", "2a", 0, 0, 0], ["Ti", "4e", 0, 0, 0.293], ["Cu", "4e", 0, 0, 0.1342], ["Cu", "4e", 0, 0, 0.4295]], "relaxed_in": "r²SCAN", "starting_structure": "a measured one from the Crystallography Open Database", "slab": {"atoms": 14, "thickness_A": 19.8, "surface_cell": {"a": 3.11, "b": 3.11, "gamma": 90.0}}}, "ground_state": {"method": "r²SCAN", "program": "dft", "energy_above_hull_meV_per_atom": 0, "magnetic_order": "antiferromagnetic", "kind_of_order_is_decided_in_this_method": false}, "notes_on_the_results": {"notes": ["The cut breaks 41.3 Cu–Cu (2.54 Å) and 20.6 Ti–Cu (2.66 to 2.70 Å) bonds per nm², for the two new faces together.", "The remaining notes are on the crystal's structure and ground state.", "The magnetic order is undecided, since the lowest states are too close to rank with confidence."]}, "run_times": {"this_property": ["The learned potential PET-OMat, first guess at the structure, which DFT may not use (14 atoms): 7 s on 4 vCPUs (Intel Xeon).", "The learned potential PET-OMat, screening and relaxations of candidate slabs, 3 runs (at most 96 atoms): from 31 s (1 face) to 1.7 min (11 faces) on 16 vCPUs, summing to 2.9 min.", "r²SCAN relaxation in a fixed cell, 4 runs (spin-polarised, cell with vacuum): from 1.7 min (14 atoms, 144 k-points, 4 steps) to 1.7 h (56 atoms, 24 k-points, 5 steps) on 16 vCPUs (AMD EPYC), summing to 3.7 h.", "r²SCAN single point (70 atoms, 39 k-points, spin-polarised, cell with vacuum): 11 min on 32 vCPUs (AMD EPYC).", "r²SCAN single point, 6 runs (spin-polarised): from 55 s (14 atoms, 324 k-points, cell with vacuum) to 4.3 h (56 atoms, 54 k-points, cell with vacuum) on 16 vCPUs (AMD EPYC), summing to 5.3 h.", "Together these used 151 vCPU-hours.", "These runs were for 4 cuts of its faces together."]}}